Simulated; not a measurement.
{"formula": "La2Pd3Zn4Ga", "space_group": "P-4m2", "property": "optical response and colour of a metal", "method": {"name": "r²SCAN", "program": "dft", "known_error": "In our tests on 21 metals, its reflectance near 633 nm missed the measured one by 4 percentage points in the median, but by 19 to 28 in copper, TiN and AuAl₂, and in an earlier test by 38 in VN."}, "notes": ["The spectrum is that of independent particles, without local fields or spin–orbit coupling. The free electrons' damping isn't calculated, but taken as 0.1 eV. The transitions between bands are smeared by 0.1 eV, and their lifetimes, which would smooth peaks and dips, are left out.", "A reflectance is a flat surface's at normal incidence, and the colour is that of its mirror reflection in daylight. They and ε are means over polarisations. The film is free-standing and has that mean ε, and the sunlight is AM1.5G. The sphere is far smaller than the wavelength, and a value for a range is a mean over photon energy.", "r²SCAN misplaces the f levels of La, so the transitions from or to them are unreliable.", "The lowest plasmon is taken as the first energy at which ε₁ rises through zero with an ε₂ under 2, or under 5 if that zero is sharp. The strongest peak of energy loss can lie far higher. Over 8 eV ε₁ often grazes zero, so the plasmon can be many eV wide, and another zero could have counted. Its energy hasn't been tested against measurement."], "structure": {"cell": {"a": 4.267, "c": 10.676}, "sites": [["La", "2g", 0, 0.5, 0.2453], ["Pd", "1a", 0, 0, 0], ["Pd", "2g", 0, 0.5, 0.631], ["Zn", "1c", 0.5, 0.5, 0.5], ["Zn", "1d", 0, 0, 0.5], ["Zn", "2g", 0, 0.5, 0.8689], ["Ga", "1b", 0.5, 0.5, 0]], "relaxed_in": "r²SCAN", "starting_structure": "a calculated one from the Alexandria database"}, "values": {"unscreened_plasma_energy_of_free_electrons_eV": 4.01, "least_unscreened_plasma_energy_over_polarisations_eV": 2.61, "polarisation_of_plasmon_and_onset": "across c", "lowest_plasmon_eV": 12.21, "interband_onset_eV": null, "reflectance_percent": {"450 nm": 53, "550 nm": 58, "633 nm": 64, "650 nm": 65}, "permittivity_at_633_nm": {"ε1": -9.2, "ε2": 15}, "interband_ε2": {"0.5 eV": 136, "0.75 eV": 54, "1 eV": 37, "1.25 eV": 37, "1.5 eV": 23, "2 eV": 14, "3 eV": 8.2, "5 eV": 5.3}, "plasmonic_quality_−ε1/ε2_at_633_nm": 0.63, "colour_CIELAB": {"L*": 82, "a*": 0, "b*": 6, "C*": 6}, "sunlight_absorbed_by_an_opaque_piece_percent": 33, "daylight_through_a_10_nm_film_percent": 30, "width_of_hyperbolic_range_eV": 0.0, "absorption_of_a_small_sphere_in_water_um2_per_um3": {"400 to 700 nm": 23, "700 to 1350 nm": 4.4}, "mean_interband_ε2_from_800_to_2500_nm": 49}, "ground_state": {"method": "r²SCAN", "program": "dft", "energy_above_hull_meV_per_atom": 51, "magnetic_order": "none"}, "notes_on_the_results": {"notes": ["The free electrons' plasma energy is 4.01 eV (4.6 across c and 2.6 along c). The plasmon is given for light polarised across c, where the crystal conducts best. With the transitions between bands, the lowest plasmon lies at 12.21 eV, where that polarisation's ε₁ rises through zero and ε₂, with the free electrons' part, is 1.0.", "For light polarised across c, the ε₂ of the transitions between bands is already over 1 at 0.3 eV, the lowest energy that is looked at, so no onset is given. A clear window, in which it stays under 1 just above the plasmon, is looked for only where the plasmon lies under 5 eV.", "At 633 nm, depending on the polarisation, it reflects 63% across c and 67% along c, a contrast of 4 points.", "The absorption of a small sphere of it in water has no strong, clear peak between 0.5 and 5 eV, but rises to 86 μm² per μm³ by 5 eV. The sphere's plasmon needs ε₁ near −3.5 and a small ε₂.", "From 3.05 eV to 3.53 eV, ε₁ is negative for one polarisation and positive for another, and that is the widest of several such stretches. But to count as hyperbolic it has to be larger in size than ε₂ in both, and no such range is 0.05 eV wide. Within that stretch it comes nearest at 3.24 eV, where ε is −2.5 + 8.2i across c and 0.82 + 9.3i along c."]}, "run_times": {"this_property": ["r²SCAN single point with independent-particle optics (10 atoms, 294 k-points, 147-point k-mesh for the optics, 169 bands, k·p interpolation between the k-points): 2.0 min on 4 vCPUs (AMD EPYC)."]}}